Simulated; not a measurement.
{"formula": "MgSe", "space_group": "P6_3mc", "property": "point defect", "of": {"defect": "Se vacancy"}, "method": {"name": "DD-RSH-CAM supercell at one k-point, with the atoms held where r²SCAN+rVV10 left them after a search in PBEsol, and corrected for its size", "program": "VASP 6.6.1, with our DFT code for the band gap and the permittivities, and pydefect 0.10.1 for the correction", "known_error": "Seven anion vacancies' levels were 0.2 eV from measured ones on average."}, "notes": ["Charges from +2 to −2 were calculated, in a supercell of 48 atoms whose images lie 10.8 Å apart. There, at one mean-value k-point, away from Γ, VASP relaxed 14 defect structures with PBEsol, and then, with r²SCAN+rVV10, the best at each charge that the defect held. A relaxation stops, often at its first step in the second functional, once it is predicted to gain under 4 meV more in the first or 8 meV in the second, and that gain is counted. One that runs out of steps may have up to 50 meV left. The size correction (after Kumagai and Oba) uses a static permittivity of 6.5 to 7.0 by axis.", "Only the nearest neighbours are listed, so longer bonds may be left out.", "The remaining notes are on the crystal's structure and ground state.", "A real form can lie above another if it is made at high pressure or temperature. DFT can also misrank two forms, as r²SCAN puts rutile above anatase, and hcp Co above bcc.", "The gap in r²SCAN+rVV10 is typically 20 to 30% too narrow, by our tests."], "values": {"host_band_gap_eV": 4.63, "stable_charges": [2, 0, -1], "further_charges_may_be_stable": true, "transition_levels": [{"charges": "+2/0", "above_valence_band_eV": 2.83, "below_conduction_band_eV": 1.8}, {"charges": "0/-1", "above_valence_band_eV": 4.48, "below_conduction_band_eV": 0.15}]}, "structure": {"cell": {"a": 4.208, "c": 6.791}, "sites": [["Mg", "2b", "1/3", "2/3", 0], ["Se", "2b", "1/3", "2/3", 0.3787]], "relaxed_in": "r²SCAN+rVV10", "starting_structure": "a calculated one from the Materials Project"}, "ground_state": {"method": "r²SCAN+rVV10", "program": "our DFT code", "energy_above_hull_meV_per_atom": 19, "magnetic_order": "none"}, "notes_on_the_results": {"notes": ["VASP then ran DD-RSH-CAM on five of the defect's structures and on the perfect cell, with the atoms held. Those are the states that were stable in r²SCAN or might become so, and the hybrid hasn't tested any other charge. The valence-band top is the perfect cell's highest level, moved by r²SCAN's step from its k-point to the true top, and the gap of 4.6 eV is DD-RSH-CAM's by our DFT code. DD-RSH-CAM's share of exact exchange falls from 100% at short range to 24% at long range, which is the inverse of the crystal's electronic permittivity, and is half way between at 0.4 Å.", "As the Fermi level rises through the gap, the defect's charge goes from +2 to 0, then −1. (+2/0) lies 2.83 eV above the valence-band top and 1.80 eV below the conduction-band bottom. It takes more than one electron at once, but there the charge +1 lies 0.08 eV higher, so near that a negative U isn't shown. (0/−1) lies 4.48 eV above the valence-band top and 0.15 eV below the conduction-band bottom.", "Counting from the valence-band top, the study from r²SCAN+rVV10's energies, in HSE06's gap of 3.7 eV, has (+2/0) at 2.00 eV. That puts (+2/0) 1.68 eV below HSE06's conduction-band bottom.", "At a charge of +2, one Mg atom nearby moves 1.2 Å away from the site, and then has 4 Se at 2.51 to 2.87 Å, while one other Mg atom moves 0.6 Å away from the site. At a charge of 0, its 4 nearest Mg (at first 2.57 Å away) move about 0.3 Å inwards. At a charge of −1, with one unpaired electron and 53% of the atoms' spin on four Mg, its 4 nearest Mg (at first 2.57 Å away) move by 0.3 to 0.5 Å inwards.", "The remaining notes are on the crystal's structure and ground state.", "The crystal lies 19 meV per atom above another structure of this formula, a measured one (COD 9008673) in space group Fm-3m."]}, "run_times": {"this_property": ["Our DFT code, r²SCAN DFPT permittivity and Born charges with their ground state (4 atoms, 144 k-points, 144-point k-mesh for the field's response in a reduced basis): 90 s on 4 vCPUs (Intel Xeon).", "Our DFT code, RPA@r²SCAN dielectric matrix at one q-point with its ground state (4 atoms, 2×2×2 k-mesh, 935 empty bands, 150 eV screening cutoff): 5 s on 16 vCPUs (AMD EPYC).", "Our DFT code, DD-RSH-CAM single point (4 atoms, 75 k-points): 6 s on 16 vCPUs (AMD EPYC).", "Our DFT code, DD-RSH-CAM's screened stand-in single point with band energies (4 atoms, 75 k-points, bands at 1 k-point): 8 s on 16 vCPUs (AMD EPYC).", "Our DFT code, r²SCAN single point, 2 runs (4 atoms): 3 s (144 k-points) and 4 s (486 k-points) on 4 vCPUs (AMD EPYC).", "Our DFT code, r²SCAN single point with band energies, 3 runs (4 atoms): from 2 s (144 k-points, bands at 3 k-points) to 5 s (144 k-points, bands at 64 k-points) on 4 vCPUs (AMD EPYC), summing to 10 s.", "Our DFT code, HSE06 single point with band energies (4 atoms, 75 k-points, bands at 1 k-point): 11 s on 16 vCPUs (Intel Xeon).", "Our DFT code, r²SCAN DFPT Γ-point phonons, permittivity and Born charges with their ground state (4 atoms, 144 k-points, 144-point k-mesh for the field's response in a reduced basis): 48 s on 4 vCPUs (AMD EPYC).", "pydefect, finite-size charge corrections, 18 runs: 2 to 3 s each on 4 vCPUs, summing to 40 s.", "Its runs, timed or not, include those on the perfect crystal, and the semilocal search for the defect's structures."]}}